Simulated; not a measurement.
{"formula": "NdAl2Ge2", "space_group": "P-3m1", "property": "electric field gradients and quadrupole couplings", "method": {"name": "r²SCAN", "program": "our DFT code", "known_error": "In our tests on 74 crystals, 83 quadrupole couplings of various elements lay typically 10% from the measured ones, and within 25% four times in five, though small ones can be far off."}, "notes": ["The gradients are for atoms at rest. Vzz is the tensor's principal value of largest size. A coupling is the size of eQVzz/h, for the isotope's tabulated quadrupole moment Q (Stone, IAEA, INDC(NDS)-0833, 2021).", "In our tests on five metals of lanthanides with 4f in the core, each relaxed in both codes, our DFT code's and VASP's gradients at atoms other than the lanthanide and Pt differed by up to a quarter, and small ones and their asymmetries by more.", "Any hyperfine field from the 4f moments of Nd is left out.", "The remaining notes are on the crystal's structure and ground state.", "Nd is calculated as trivalent, with its 4f electrons held in the core, so their moment and levels are left out. Its PAW file is pslibrary's, regenerated with an added f projector that was set by agreement with VASP."], "caution": "Some of these results are doubtful; see the notes after them.", "values": {"sites": {"Nd": {"Vzz_1e21_V_per_m2": null}, "Al": {"Vzz_1e21_V_per_m2": -0.33, "asymmetry": 0.0, "Vzz_axis": "along c (towards a neighbouring Ge)", "isotope": "27Al", "quadrupole_coupling_size_MHz": 1.18, "highest_NQR_line_MHz": 0.354}, "Ge": {"Vzz_1e21_V_per_m2": -2.07, "asymmetry": 0.0, "isotope": "73Ge", "quadrupole_coupling_size_MHz": 9.83, "highest_NQR_line_MHz": 1.64}}}, "structure": {"cell": {"a": 4.267, "c": 6.892}, "sites": [["Nd", "1a", 0, 0, 0], ["Al", "2d", "1/3", "2/3", 0.3605], ["Ge", "2d", "1/3", "2/3", 0.7314]], "relaxed_in": "r²SCAN", "starting_structure": "a measured one from the Crystallography Open Database"}, "ground_state": {"method": "r²SCAN", "program": "our DFT code", "energy_above_hull_meV_per_atom": 0, "magnetic_order_without_4f_moments": "none"}, "notes_on_the_results": {"notes": ["In 10²¹ V/m², Vzz comes out as −1.29 (asymmetry 0.00) at Nd. That isn't given as a value, since the 4f electrons are frozen as a round shell, which leaves out their own gradient.", "By Löwdin's projections, Al's p orbital along the axis of Vzz holds 0.64 electrons, and the two across it 0.61 each on average. These counts move charge from anions to cations, so they compare only between sites with like neighbours, and to about 0.03 electron. In our tests an imbalance of under 0.2 electron followed the gradient poorly.", "At Ge, a coarser mesh of k-points may change the gradient by up to a quarter, or by 0.04 × 10²¹ V/m² where it is small."]}, "run_times": {"this_property": ["Our DFT code, r²SCAN single point with electric field gradients (5 atoms, 4,356 k-points): 8 s on 16 vCPUs (AMD EPYC).", "Our DFT code, r²SCAN single point with electric field gradients (5 atoms, 2,025 k-points): 13 s on 4 vCPUs (AMD EPYC).", "Our DFT code, r²SCAN single point (5 atoms, 972 k-points): 10 s on 4 vCPUs (AMD EPYC).", "Together these used 3.7 vCPU-minutes."]}}